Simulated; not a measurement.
{"formula": "K3Ca(AsO4)2", "space_group": "C2/m", "property": "effective masses", "method": {"name": "r²SCAN without spin–orbit coupling or phonons, as the bare bands' conductivity masses, averaged over each edge's carriers at 300 K", "program": "The DFT code and BoltzTraP2 26.3.1"}, "notes": ["A carrier's mass is the harmonic mean over directions.", "The distance to the next band is the least at one k-point, among the states within 0.1 eV of the edge.", "A density-of-states mass is that of one band with both spins which would hold as many carriers.", "The moments are held in their order, which a real crystal may have lost at 300 K. Another order, even of nearly the same energy, can halve or double a heavy mass.", "Coordinates of k are in the reciprocal axes of the conventional cell.", "The remaining notes are on the crystal's structure and ground state.", "Where the moments lie on non-metals, the gap in r²SCAN can be far narrower than a hybrid functional's.", "r²SCAN can choose the wrong magnetic order, or give one to a crystal that really has none."], "caution": "Some of these results are doubtful; see the notes after them.", "structure": {"cell": {"a": 10.177, "b": 5.876, "c": 7.486, "beta": 97.06}, "sites": [["K", "2a", 0, 0, 0], ["K", "4i", 0.3307, 0, 0.3188], ["Ca", "2c", 0, 0, 0.5], ["As", "4i", 0.346, 0, 0.7624], ["O", "4i", 0.1795, 0, 0.7293], ["O", "4i", 0.3887, 0, 0.9918], ["O", "8j", 0.094, 0.266, 0.3287]], "relaxed_in": "r²SCAN", "starting_structure": "a calculated one, made by putting other elements into a structure from the Materials Project or the Crystallography Open Database and relaxing it with the learned potential PET-OMat"}, "values": {"electron_mass_mₑ": 4.5, "electron_masses_by_direction_mₑ": {"at 5° from [101]": 1.9, "along b": 14, "at 23° from [10−1]": 17}, "electron_density_of_states_mass_mₑ": 3.6, "effective_density_of_conduction_states_at_300_K_per_cm3": 1.7e+20, "conduction_bottom_at": "zone-boundary point k = (1, 0, −0.5)", "distance_to_the_next_conduction_band_of_its_spin_eV": 3.93, "distance_to_the_conduction_bottom_of_the_other_spin_eV": 3.44, "hole_mass_mₑ": 3.7, "hole_masses_by_direction_mₑ": {"along b": 2.5, "at 3° from a": 2.6, "at 3° from the normal to the ab plane": 30}, "hole_density_of_states_mass_mₑ": 4.0, "effective_density_of_valence_states_at_300_K_per_cm3": 2e+20, "valence_top_at": "Γ", "distance_to_the_next_valence_band_of_its_spin_eV": 0.01, "distance_to_the_valence_top_of_the_other_spin_eV": 0.03}, "ground_state": {"method": "r²SCAN", "program": "dft", "energy_above_hull_meV_per_atom": 40, "magnetic_order": "ferromagnetic", "kind_of_order_is_decided_in_this_method": false}, "notes_on_the_results": {"notes": ["The gap of these bands, 1.44 eV, is well under HSE06's, 2.73, so their edges may be other states than the real ones, or have other shapes.", "The remaining notes are on the crystal's structure and ground state.", "The magnetic order is undecided, since the lowest states are too close to rank with confidence.", "The gap depends on the order: in r²SCAN and on the same k-points, another state, with opposed spins and no net moment, has a gap that is 0.06 eV wider."], "on_the_method": {"known_error": "We have no test on magnets or on bands as narrow as its electrons' and holes', whose masses depend strongly on the functional, and whose real carriers often hop as small polarons."}}, "run_times": {"this_property": ["r²SCAN single point with band energies, 5 runs (14 atoms, 196 k-points, spin-polarised): from 17 s (bands at 295 k-points) to 42 s (bands at 320 k-points) on 16 vCPUs, summing to 2.6 min.", "BoltzTraP2, band interpolation and Boltzmann transport (14 atoms, 13 bands, 501 irreducible k-points): 9 s on 4 vCPUs (Intel Xeon).", "Together these used 42 vCPU-minutes."]}}